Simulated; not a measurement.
{"formula": "CoSb3", "space_group": "Im-3", "property": "the optical frequencies, with the atoms that move in each", "method": {"name": "lattice dynamics at Γ, starting from the crystal as relaxed in PBE0", "program": "our DFT code", "run_in": "PBE0", "as_run": ["Our DFT code calculated the vibrations at Γ by perturbation theory in PBE0, for the relaxed crystal. The force constants come from a coarser k-mesh than usual, and are corrected by the change that r²SCAN shows between the two."], "in_general": "The harmonic frequencies at the zone centre of the primitive cell are calculated in the ground state's own method and magnetic order, for a metal or an insulator. They leave out the longitudinal shift, anharmonicity and the rest of the zone, so they can't show that a crystal is stable. Against 15 or more crystals' measurements, r²SCAN's and HSE06's highest frequency was typically 2 or 3% off, more if soft. Our DFT code gives the force constants, or VASP the forces on displaced atoms, from which our own scripts take them. The scripts impose the crystal's symmetry and the acoustic sum rule, and find the modes."}, "notes": ["Our DFT code calculated the vibrations at Γ by perturbation theory in PBE0, for the relaxed crystal. The force constants come from a coarser k-mesh than usual, and are corrected by the change that r²SCAN shows between the two."], "structure": {"cell": {"a": 9.003}, "sites": [["Co", "8c", 0.25, 0.25, 0.25], ["Sb", "24g", 0, 0.1578, 0.3354]], "relaxed_in": "PBE0", "starting_structure": "a measured one from the Crystallography Open Database"}, "values": {"lowest_optical_vibration_at_Γ_in_cm⁻¹": 86, "highest_vibration_at_Γ_without_the_longitudinal_shift_in_cm⁻¹": 285}, "notes_on_the_results": {"notes": ["Optical vibrations at Γ in cm⁻¹, each with the element that has the largest share of its kinetic energy: 86 (×3, 98% Sb), 91 (×3, 100% Sb), 117 (×3, 100% Sb), 119 (79% Sb), 125 (×3, 90% Sb), 138 (×2, 80% Sb), 147 (×2, 100% Sb), 154 (×3, 96% Sb), 159 (×3, 100% Sb), 163 (100% Sb), 180 (×3, 100% Sb), 185 (×3, 89% Sb), 190 (100% Sb), 199 (×2, 100% Sb), 258 (×3, 87% Co), 266 (79% Co), 266 (×3, 89% Co), 278 (×2, 80% Co), 285 (×3, 84% Co). In a polar crystal these are the transverse frequencies.", "Each element's frequency in cm⁻¹, if one of its atoms moved in every primitive cell, all in step, with the other atoms held, as a root mean square over sites and directions: Co 254 and Sb 151. The root mean square of all the frequencies at Γ, with the three acoustic ones as zero, is 183 cm⁻¹."]}, "run_times": {"this_calculation": ["Our DFT code, PBE0 DFPT Γ-point phonons with their ground state (16 atoms, 3×3×3 k-mesh): 12 min on 32 vCPUs (Intel Xeon).", "Our DFT code, r²SCAN DFPT Γ-point phonons with their ground state, 2 runs (16 atoms): 3.8 min (3×3×3 k-mesh) and 7.9 min (5×5×5 k-mesh) on 16 vCPUs.", "Together these used 9.3 vCPU-hours."]}}